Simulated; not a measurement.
{"formula": "LaAuSb2", "space_group": "P4/nmm", "property": "Seebeck coefficient against doping and temperature", "of": {"carriers": "electrons"}, "method": {"name": "Boltzmann equation at a constant relaxation time, on r²SCAN's bands with spin–orbit coupling and without rVV10", "program": "Our DFT code and BoltzTraP2 26.3.1", "known_error": "In our tests on six undoped semimetals at 300 K, it had the wrong sign in four, and missed the measured coefficients by 9 to 177 μV/K. In later tests with our DFT code on ScAs and WSi₂, whose bands overlap by over 1 eV, it had the right signs, and missed their small coefficients by up to 7 μV/K. Our only test on a doped crystal whose bands overlap by over 0.1 eV in r²SCAN was Cu₃SbSe₄, which is really a semiconductor, and there it missed measured coefficients by up to 340 μV/K. Our checks add no k-points between the lines that a note describes, so a value can occasionally be off by several times what they show, above all where many bands cross near an edge, as in a supercell."}, "notes": ["Each mass is that of one parabolic band with as many electrons and the same conductivity or Seebeck coefficient. Those are of the electrons alone, and count the undoped crystal's own among them. The Seebeck mass is null where no such band was found.", "While one sign of carrier conducts, the coefficient depends on how the relaxation time changes with energy, and not on its length. The second set of values has scattering in proportion to the density of states, which in doped crystals missed measurements by more, nearly always falling short, and sometimes had the wrong sign. Among undoped semimetals it had the measured sign in CoSi, NbP, NbAs, TaAs and ScAs, but on r²SCAN's bands not in Fe₂VAl.", "Doping only moves the Fermi level in the static crystal's bands, which is crude at 10²¹ per cm³. Phonon drag and polarons are left out, and whether the crystal can be so doped or so heated isn't calculated.", "The remaining notes are on the crystal's structure and ground state.", "Only estimates put some other structures of this formula higher, so one may still be lower. They rest partly on a stored DFT result in VASP's r²SCAN+rVV10, shifted by a fit to the scale of our DFT code's r²SCAN+rVV10, and partly on a structure that a learned potential relaxed, and DFT didn't."], "caution": "Some of these results are doubtful; see the notes after them.", "values": {"net_doping_per_cm3": [1e+18, 1e+19, 1e+20, 1e+21], "seebeck_coefficient_microvolt_per_K": {"300 K": [-12, -12, -11, -1], "600 K": [-20, -20, -19, -6], "900 K": [-24, -24, -23, -11]}, "seebeck_coefficient_with_scattering_by_density_of_states_microvolt_per_K": {"300 K": [-34, -33, -30, -9], "600 K": [-49, -49, -46, -25], "900 K": [-58, -58, -56, -36]}, "seebeck_coefficient_by_axis_microvolt_per_K": {"a": {"300 K": [-13, -13, -12, -2], "600 K": [-23, -23, -21, -7], "900 K": [-28, -27, -26, -12]}, "c": {"300 K": [23, 23, 21, 17], "600 K": [49, 49, 48, 38], "900 K": [68, 68, 68, 59]}}, "conductivity_over_relaxation_time_1e18_per_ohm_m_s": {"300 K": [370, 370, 380, 400], "600 K": [360, 360, 370, 400], "900 K": [350, 350, 360, 390]}, "conductivity_over_relaxation_time_by_axis_1e18_per_ohm_m_s": {"a": {"300 K": [540, 540, 550, 590], "600 K": [520, 520, 530, 580], "900 K": [510, 510, 520, 570]}, "c": {"300 K": [36, 36, 35, 28], "600 K": [38, 38, 37, 28], "900 K": [40, 40, 39, 29]}}, "undoped_seebeck_coefficient_microvolt_per_K": {"300 K": -12, "600 K": -20, "900 K": -24}, "undoped_seebeck_coefficient_with_scattering_by_density_of_states_microvolt_per_K": {"300 K": -34, "600 K": -49, "900 K": -58}, "undoped_seebeck_coefficient_by_axis_microvolt_per_K": {"a": {"300 K": -13, "600 K": -23, "900 K": -28}, "c": {"300 K": 23, "600 K": 49, "900 K": 68}}, "undoped_conductivity_over_relaxation_time_1e18_per_ohm_m_s": {"300 K": 370, "600 K": 360, "900 K": 350}, "undoped_conductivity_over_relaxation_time_by_axis_1e18_per_ohm_m_s": {"a": {"300 K": 540, "600 K": 520, "900 K": 510}, "c": {"300 K": 36, "600 K": 38, "900 K": 40}}, "undoped_carriers_of_each_sign_per_cm3": {"300 K": 1.1e+21, "600 K": 1.2e+21, "900 K": 1.2e+21}, "fermi_level_above_the_conduction_band_bottom_eV": {"300 K": [0.48, 0.48, 0.49, 0.6], "600 K": [0.49, 0.49, 0.5, 0.61], "900 K": [0.5, 0.5, 0.51, 0.62]}, "conductivity_mass_in_electron_masses": {"300 K": [0.1, 0.1, 0.1, 0.13], "600 K": [0.11, 0.11, 0.11, 0.13], "900 K": [0.12, 0.12, 0.12, 0.14]}, "seebeck_mass_in_electron_masses": {"300 K": [0.6, 0.6, 0.54, null], "600 K": [0.59, 0.59, 0.56, 0.28], "900 K": [0.55, 0.55, 0.53, 0.33]}, "highest_power_factor_over_relaxation_time_1e10_W_per_m_K2_s": {"300 K": 5.4, "600 K": 15, "900 K": 20}, "doping_at_that_power_factor_per_cm3": {"300 K": 1e+17, "600 K": 1e+17, "900 K": 1e+17}, "seebeck_coefficient_at_that_power_factor_microvolt_per_K": {"300 K": -12, "600 K": -20, "900 K": -24}, "overlap_of_these_bands_eV": 0.96}, "structure": {"origin_choice": 2, "cell": {"a": 4.436, "c": 10.594}, "sites": [["La", "2c", 0.25, 0.25, 0.2545], ["Au", "2a", 0.75, 0.25, 0], ["Sb", "2b", 0.75, 0.25, 0.5], ["Sb", "2c", 0.25, 0.25, 0.8319]], "relaxed_in": "r²SCAN+rVV10", "starting_structure": "a measured one from the Crystallography Open Database"}, "ground_state": {"method": "r²SCAN+rVV10", "program": "our DFT code", "energy_above_hull_meV_per_atom": 30, "magnetic_order": "none"}, "notes_on_the_results": {"notes": ["The undoped crystal's own electrons and holes change the coefficient by 10 μV/K or more up to 10²¹ per cm³ at 300 K, up to 10²¹ at 600 K and up to 10²¹ at 900 K, and the second set's often at heavier doping and lower temperature too. Those values hang on the overlap, and on giving electrons and holes the same relaxation time. r²SCAN can close a real gap. HSE06 gives these bands no gap.", "The bands have an overlap of 0.96 eV, against an overlap of 1.03 eV without spin–orbit coupling. A narrow gap or an overlap can change much with the method, and these results with it. r²SCAN puts empty f bands too low and filled ones too high, so these results would be unreliable if the narrow f bands of La lay near a band edge, which this calculation doesn't tell.", "Within 0.3 eV of their bottom, the conduction bands have minima at a point near k = (0.46, 0, 0) (4 valleys) and at a point near k = (0.2, 0.19, 0.5) (4 valleys, 0.25 eV higher). Here k is in the reciprocal axes of the conventional cell. Valleys with a barrier of under 15 meV between them count as one. Where two bands cross, the interpolation can make the crossing look like a valley.", "The sums count the calculated bands' states within 1.2 eV of the band edges, with BoltzTraP2's limit on the Fermi function's argument (fd._FD_XMAX) set to 60. For the second set, our script finds the mean squared velocity at each energy in bins of 0.005 meV, on up to eight randomly shifted k-meshes.", "BoltzTraP2 interpolated the bands from 1,567 k-points that symmetry leaves distinct, and misses further points in and around the overlap by about 4 meV. The crystal's lattice planes lie up to 10.6 Å apart, so each k-point near a band edge was put on a line of 16 across the zone, at right angles to those planes. As a check, the sums were repeated with lines of half as many, and with a Fourier series that is smoother from one line to the next, and on a coarser mesh of the interpolated bands, each time with other random shifts. That changes the given tables of Seebeck coefficients and conductivities by 2% or less, with a coefficient's size taken as at least 86 μV/K and at most 500.", "If the real crystal has a gap, even HSE06 may leave it too narrow or closed, since the structure was relaxed without one, which can move the bonds that set it.", "The undoped values hang on the overlap, and the coefficient above all on the assumption that electrons and holes have the same relaxation time.", "The values without an axis are for grains of all orientations side by side. It can conduct under 5% as well along c as it does at best, so the coefficient there is of little use, and a few carriers of the other sign can set it.", "The highest power factor is sought among the dopings of 10¹⁷ to 10²¹ per cm³ that give the coefficient the carriers' own sign, and leave the Fermi level within 0.5 eV of the overlap. At 300, 600 and 900 K it is still rising at one of those limits. At 300, 600 and 900 K its coefficient is under 100 μV/K in size, so the carriers' own conduction of heat would leave a poor thermoelectric."]}, "run_times": {"this_property": ["Our DFT code, r²SCAN single point, 2 runs (8 atoms): 9 s (75 k-points) and 17 s (432 k-points) on 4 vCPUs (AMD EPYC).", "Our DFT code, r²SCAN single point with band energies (8 atoms, 256 k-points, bands at 121 k-points): 7 s on 16 vCPUs (AMD EPYC).", "Our DFT code, r²SCAN+SOC single point with band energies, 8 runs (8 atoms, 256 k-points): from 26 s (bands at 30 k-points) to 2.5 min (bands at 225 k-points) on 16 vCPUs, summing to 12 min.", "BoltzTraP2, band interpolation and Boltzmann transport, 4 runs (8 atoms, 10 bands): from 37 s to 63 s (both of those: 1,567 irreducible k-points) on 4 vCPUs, summing to 3.5 min.", "BoltzTraP2, band interpolation and search for valleys (8 atoms, 10 bands, 671 irreducible k-points): 13 s on 4 vCPUs (AMD EPYC).", "Together these used 3.5 vCPU-hours."]}}